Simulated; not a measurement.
{"pair": "Sb–Sb", "atomic_numbers": [51, 51], "series": ["Short-range repulsion between Sb and another atom", "Short-range repulsion between two atoms of one element"], "about": "The energy of two neutral atoms as they're pushed together, over that of the separate atoms in the same method. It sets how an ion scatters and slows in plasma etching, sputtering and implantation. Each value is that of the lowest electronic state found with the nuclei at rest. A real collision can be too fast to stay in that state, and can eject electrons, and in a solid the neighbours change the last few eV.", "method": "All-electron calculations in PySCF, spin-unrestricted, with scalar relativity (spin-free X2C), Gaussian nuclei, density fitting and no spin–orbit coupling. The basis is Dyall's uncontracted all-electron triple-zeta one, to which we added even-tempered diffuse functions, and d and f functions in its gaps. It has no counterpoise correction. Of the functionals, r²SCAN is the main one, and only ωB97M-V has a term for dispersion.", "search": "At each distance r²SCAN searched the spins and the numbers of filled σ, π, δ and φ orbitals, in the like double-zeta basis, with real orbitals and the symmetry C2v. It moved one electron at a time, tried the neighbouring distances' configurations and orbitals, and tried opposite spins on the two atoms. The other methods ranked up to twelve of its configurations within 2 eV of its lowest, in that basis. Its own lowest few and each of theirs were then run in the triple-zeta basis, where each method gives its lowest. They all start from r²SCAN's orbitals, so they can miss a state that it puts higher or lacks, as where Hartree–Fock would part the two spins further, or slide into another of the same symmetry. No solution's stability was tested, so one may be a saddle point, and too high. For each free atom, up to eight within 2 eV were run in every method. A d-block atom was also run from every high-spin filling of its s and d orbitals, and of their hybrids. Under about 100 eV, Hartree–Fock then made a like search of its own for the pair, and gives the lower of its two results. MP2 and CCSD(T) weren't run on that search's states.", "correlated_methods": "CCSD(T) is unrestricted MP2 in the triple-zeta basis, plus the difference between CCSD(T) and MP2 in the double-zeta one, without its highest empty orbitals. For the pair it's the lowest over the configurations that are lowest in r²SCAN, ωB97M-V or MP2. A run with an amplitude over 0.6 has broken down, and isn't counted, for the pair or for an atom. CCSD(T) also needs the same Hartree–Fock determinant in both bases. So under 100 eV it isn't given where a jump in the difference between their MP2 correlation energies suggests otherwise, as at about 0.2% of points. MP2 and CCSD(T) correlate the outer 30 of the 102 electrons, and are given only at distances where a gap still lies between those and the rest. In MP2 tests of four heavy pairs that freeze shallow shells, that raised the repulsion by up to 4% at 20 to 110 eV, and by up to 16% at a few eV.", "formulas": "ZBL, Kr–C and Molière aren't calculations of this pair. They're the general screened Coulomb formulas that simulators of sputtering and implantation use, with the last two on Firsov's screening length, as in SDTrimSP's manual (Mutzke et al., report IPP 2019-02).", "numerical_checks": "A sample of 89 pairs was searched again, about twice as widely. Atoms with open d shells are the hardest to search, and there is one such atom in 39 of those pairs, and two in 14. Of the sample's 1845 distances, the second search was over 0.05 eV lower at 5 (at worst by 0.08 eV, for Mg–La at 2.2 Å, or 4% of its energy of 2.11 eV), and the first at 4 (at worst by 0.12 eV, for Br–Zr at 2 Å, or 7.1% of its energy of -1.67 eV). At 24 test geometries of 12 pairs, a much finer grid, exact integrals on the same density, and dropping fewer nearly dependent functions each moved r²SCAN's repulsion by at most 0.004 eV, and at most 0.7%.", "lab_check": "This sort of pair hasn't been checked against measurements, which we have only for pairs of noble gases. Pairs of noble gases missed our check against 26 curves of 14 pairs, which were fitted to the scattering of fast beams between 1954 and 1974, and mostly come from one review (Leonas, Sov. Phys. Usp. 15, 266 (1973)). At the middles of those curves, from 0.4 to 78 eV, r²SCAN's closest approach is off by a mean 5.4% (the mark was 5%, the signed mean is +3.7% and the worst 13%), CCSD(T)'s by 5.4% and the ZBL formula's by 9.7%. In its changes between pairs, of a mean 0.61 Å, r²SCAN is off by 21% (the mark was a third), with the right sign in 219 of the 222 over 0.1 Å.", "free_atoms_in_r²SCAN": {"Sb": {"spin": 3, "highest_filled_level_eV": -5.83}}, "energies_eV": [{"distance_Å": 0.35, "r²SCAN": 9517.2, "LDA": 9489.2, "PBE0": 9510.8, "ωB97M-V": 9516.4, "Hartree–Fock": 9533.5, "ZBL": 9895.0, "Kr–C": 9106.6, "Molière": 10312.3}, {"distance_Å": 0.4, "r²SCAN": 6652.7, "LDA": 6629.8, "PBE0": 6648.5, "ωB97M-V": 6653.1, "Hartree–Fock": 6669.7, "ZBL": 6819.4, "Kr–C": 6230.7, "Molière": 7379.2}, {"distance_Å": 0.45, "r²SCAN": 4834.6, "LDA": 4813.5, "PBE0": 4831.6, "ωB97M-V": 4835.8, "Hartree–Fock": 4855.5, "ZBL": 4832.7, "Kr–C": 4377.6, "Molière": 5393.2}, {"distance_Å": 0.5, "r²SCAN": 3588.1, "LDA": 3568.3, "PBE0": 3585.5, "ωB97M-V": 3589.6, "Hartree–Fock": 3611.4, "ZBL": 3503.0, "Kr–C": 3144.0, "Molière": 4003.4}, {"distance_Å": 0.6, "r²SCAN": 2034.1, "LDA": 2018.5, "PBE0": 2032.8, "ωB97M-V": 2036.5, "Hartree–Fock": 2054.6, "ZBL": 1939.8, "Kr–C": 1709.0, "Molière": 2280.0}, {"distance_Å": 0.7, "r²SCAN": 1191.8, "LDA": 1180.4, "PBE0": 1191.2, "ωB97M-V": 1194.3, "Hartree–Fock": 1208.9, "ZBL": 1132.3, "Kr–C": 979.7, "Molière": 1338.9}, {"distance_Å": 0.8, "r²SCAN": 747.0, "LDA": 737.2, "PBE0": 746.5, "ωB97M-V": 749.1, "Hartree–Fock": 762.1, "ZBL": 687.4, "Kr–C": 583.5, "Molière": 803.3}, {"distance_Å": 0.9, "r²SCAN": 477.2, "LDA": 469.4, "PBE0": 476.6, "ωB97M-V": 478.5, "Hartree–Fock": 489.0, "MP2": 479.3, "CCSD(T)": 481.2, "ZBL": 430.5, "Kr–C": 357.4, "Molière": 489.7}, {"distance_Å": 1.0, "r²SCAN": 302.7, "LDA": 296.6, "PBE0": 302.0, "ωB97M-V": 303.3, "Hartree–Fock": 310.8, "MP2": 303.3, "CCSD(T)": 304.7, "ZBL": 276.7, "Kr–C": 223.5, "Molière": 302.3}, {"distance_Å": 1.1, "r²SCAN": 193.3, "LDA": 188.5, "PBE0": 192.7, "ωB97M-V": 193.5, "Hartree–Fock": 199.1, "MP2": 193.1, "CCSD(T)": 194.1, "ZBL": 181.9, "Kr–C": 141.9, "Molière": 188.5}, {"distance_Å": 1.2, "r²SCAN": 125.1, "LDA": 121.1, "PBE0": 124.6, "ωB97M-V": 125.1, "Hartree–Fock": 129.7, "MP2": 124.5, "CCSD(T)": 125.4, "ZBL": 122.1, "Kr–C": 91.14, "Molière": 118.5}, {"distance_Å": 1.3, "r²SCAN": 82.04, "LDA": 78.72, "PBE0": 81.72, "ωB97M-V": 82.0, "Hartree–Fock": 85.98, "MP2": 81.36, "CCSD(T)": 82.11, "ZBL": 83.43, "Kr–C": 59.09, "Molière": 75.06}, {"distance_Å": 1.4, "r²SCAN": 54.24, "LDA": 51.32, "PBE0": 53.99, "ωB97M-V": 54.14, "Hartree–Fock": 57.81, "MP2": 53.58, "CCSD(T)": 54.24, "ZBL": 57.99, "Kr–C": 38.59, "Molière": 47.81}, {"distance_Å": 1.5, "r²SCAN": 35.77, "LDA": 33.14, "PBE0": 35.54, "ωB97M-V": 35.61, "Hartree–Fock": 39.1, "MP2": 35.17, "CCSD(T)": 35.75, "ZBL": 40.93, "Kr–C": 25.36, "Molière": 30.61}, {"distance_Å": 1.6, "r²SCAN": 23.18, "LDA": 20.77, "PBE0": 22.98, "ωB97M-V": 22.99, "Hartree–Fock": 26.35, "MP2": 22.67, "CCSD(T)": 23.18, "ZBL": 29.29, "Kr–C": 16.75, "Molière": 19.68}, {"distance_Å": 1.8, "r²SCAN": 8.402, "LDA": 6.366, "PBE0": 8.25, "ωB97M-V": 8.221, "Hartree–Fock": 11.36, "MP2": 8.099, "CCSD(T)": 8.453, "ZBL": 15.54, "Kr–C": 7.395, "Molière": 8.233}, {"distance_Å": 2.0, "r²SCAN": 1.36, "LDA": -0.406, "PBE0": 1.262, "ωB97M-V": 1.263, "Hartree–Fock": 4.228, "MP2": 1.232, "CCSD(T)": 1.453, "ZBL": 8.578, "Kr–C": 3.308, "Molière": 3.486}, {"distance_Å": 2.2, "r²SCAN": -1.701, "LDA": -3.293, "PBE0": -1.742, "ωB97M-V": -1.661, "Hartree–Fock": 1.134, "MP2": -1.725, "CCSD(T)": -1.597, "ZBL": 4.877, "Kr–C": 1.495, "Molière": 1.491}, {"distance_Å": 2.4, "r²SCAN": -2.691, "LDA": -4.191, "PBE0": -2.678, "ωB97M-V": -2.482, "Hartree–Fock": -0.148, "MP2": -2.704, "CCSD(T)": -2.62, "ZBL": 2.836, "Kr–C": 0.681, "Molière": 0.643}], "closest_approach": {"about": "The turning point of a head-on collision with that energy in the centre-of-mass frame, by interpolating each method's energies.", "values": [{"energy_eV": 1, "distance_Å": {"r²SCAN": 2.017, "LDA": 1.942, "PBE0": 2.012, "ωB97M-V": 2.012, "Hartree–Fock": 2.213, "MP2": 2.011, "CCSD(T)": 2.021, "ZBL": 2.802, "Kr–C": 2.302, "Molière": 2.295}, "formulas'_errors_in_%_of_r²SCAN's_distance": {"ZBL": 38.9, "Kr–C": 14.2, "Molière": 13.8}, "of_the_methods_but_Hartree–Fock": {"spread_in_%_of_r²SCAN's_distance": 3.9, "against_ZBL": "all stop the atoms closer together"}}, {"energy_eV": 3, "distance_Å": {"r²SCAN": 1.936, "LDA": 1.88, "PBE0": 1.933, "ωB97M-V": 1.932, "Hartree–Fock": 2.062, "MP2": 1.93, "CCSD(T)": 1.939, "ZBL": 2.379, "Kr–C": 2.024, "Molière": 2.035}, "formulas'_errors_in_%_of_r²SCAN's_distance": {"ZBL": 22.8, "Kr–C": 4.5, "Molière": 5.1}, "of_the_methods_but_Hartree–Fock": {"spread_in_%_of_r²SCAN's_distance": 3.1, "against_ZBL": "all stop the atoms closer together"}}, {"energy_eV": 10, "distance_Å": {"r²SCAN": 1.77, "LDA": 1.733, "PBE0": 1.767, "ωB97M-V": 1.766, "Hartree–Fock": 1.828, "MP2": 1.764, "CCSD(T)": 1.77, "ZBL": 1.947, "Kr–C": 1.726, "Molière": 1.755}, "formulas'_errors_in_%_of_r²SCAN's_distance": {"ZBL": 10.0, "Kr–C": -2.5, "Molière": -0.8}, "of_the_methods_but_Hartree–Fock": {"spread_in_%_of_r²SCAN's_distance": 2.1, "against_ZBL": "all stop the atoms closer together"}}, {"energy_eV": 30, "distance_Å": {"r²SCAN": 1.541, "LDA": 1.522, "PBE0": 1.54, "ωB97M-V": 1.54, "Hartree–Fock": 1.568, "MP2": 1.537, "CCSD(T)": 1.541, "ZBL": 1.593, "Kr–C": 1.46, "Molière": 1.505}, "formulas'_errors_in_%_of_r²SCAN's_distance": {"ZBL": 3.3, "Kr–C": -5.3, "Molière": -2.4}, "of_the_methods_but_Hartree–Fock": {"spread_in_%_of_r²SCAN's_distance": 1.3, "against_ZBL": "all stop the atoms closer together"}}, {"energy_eV": 100, "distance_Å": {"r²SCAN": 1.253, "LDA": 1.244, "PBE0": 1.252, "ωB97M-V": 1.253, "Hartree–Fock": 1.263, "MP2": 1.251, "CCSD(T)": 1.253, "ZBL": 1.252, "Kr–C": 1.179, "Molière": 1.237}, "formulas'_errors_in_%_of_r²SCAN's_distance": {"ZBL": -0.1, "Kr–C": -5.9, "Molière": -1.3}, "of_the_methods_but_Hartree–Fock": {"spread_in_%_of_r²SCAN's_distance": 0.7, "against_ZBL": "they disagree on the sign"}}, {"energy_eV": 300, "distance_Å": {"r²SCAN": 1.002, "LDA": 0.998, "PBE0": 1.001, "ωB97M-V": 1.002, "Hartree–Fock": 1.008, "MP2": 1.002, "CCSD(T)": 1.003, "ZBL": 0.981, "Kr–C": 0.937, "Molière": 1.002}, "formulas'_errors_in_%_of_r²SCAN's_distance": {"ZBL": -2.1, "Kr–C": -6.5, "Molière": 0.0}, "of_the_methods_but_Hartree–Fock": {"spread_in_%_of_r²SCAN's_distance": 0.6, "against_ZBL": "all stop the atoms farther apart"}}, {"energy_eV": 1000, "distance_Å": {"r²SCAN": 0.736, "LDA": 0.734, "PBE0": 0.736, "ωB97M-V": 0.737, "Hartree–Fock": 0.74, "ZBL": 0.724, "Kr–C": 0.696, "Molière": 0.757}, "formulas'_errors_in_%_of_r²SCAN's_distance": {"ZBL": -1.7, "Kr–C": -5.5, "Molière": 2.8}, "of_the_methods_but_Hartree–Fock": {"spread_in_%_of_r²SCAN's_distance": 0.4, "against_ZBL": "all stop the atoms farther apart"}}, {"energy_eV": 3000, "distance_Å": {"r²SCAN": 0.531, "LDA": 0.53, "PBE0": 0.531, "ωB97M-V": 0.531, "Hartree–Fock": 0.532, "ZBL": 0.525, "Kr–C": 0.507, "Molière": 0.55}, "formulas'_errors_in_%_of_r²SCAN's_distance": {"ZBL": -1.0, "Kr–C": -4.4, "Molière": 3.7}, "of_the_methods_but_Hartree–Fock": {"spread_in_%_of_r²SCAN's_distance": 0.2, "against_ZBL": "all stop the atoms farther apart"}}]}, "momentum_transfer_cross_section": {"about": "The classical scattering integral of 1 − cos θ over the impact area, at that energy in the centre-of-mass frame, by our own quadrature. A calculated curve counts only where it's positive, so the pair's attraction is left out. The nuclear stopping is the energy that the moving atom loses to one at rest, integrated over the impact area, and so is that area times half its loss in a head-on collision. It's for the elements' mean masses, and leaves out electronic stopping.", "values": [{"energy_eV": 100, "area_Å²": {"r²SCAN": 5.67, "LDA": 5.58, "PBE0": 5.66, "ωB97M-V": 5.66, "Hartree–Fock": 5.75, "MP2": 5.64, "CCSD(T)": 5.66, "ZBL": 5.68, "Kr–C": 4.97, "Molière": 5.4}, "formulas'_errors_in_%_of_r²SCAN's_area": {"ZBL": 0.2, "Kr–C": -12.3, "Molière": -4.7}, "nuclear_stopping": {"Sb on Sb": {"energy_in_the_laboratory_eV": 200, "eV_Å²": {"r²SCAN": 567.0, "ZBL": 568.0}}}}, {"energy_eV": 300, "area_Å²": {"r²SCAN": 3.68, "LDA": 3.65, "PBE0": 3.68, "ωB97M-V": 3.69, "Hartree–Fock": 3.72, "MP2": 3.68, "CCSD(T)": 3.69, "ZBL": 3.56, "Kr–C": 3.22, "Molière": 3.63}, "formulas'_errors_in_%_of_r²SCAN's_area": {"ZBL": -3.5, "Kr–C": -12.5, "Molière": -1.4}, "nuclear_stopping": {"Sb on Sb": {"energy_in_the_laboratory_eV": 600, "eV_Å²": {"r²SCAN": 1110.0, "ZBL": 1070.0}}}}, {"energy_eV": 1000, "area_Å²": {"r²SCAN": 2.1, "LDA": 2.09, "PBE0": 2.1, "ωB97M-V": 2.11, "Hartree–Fock": 2.12, "ZBL": 2.0, "Kr–C": 1.84, "Molière": 2.16}, "formulas'_errors_in_%_of_r²SCAN's_area": {"ZBL": -4.9, "Kr–C": -12.3, "Molière": 2.7}, "nuclear_stopping": {"Sb on Sb": {"energy_in_the_laboratory_eV": 2000, "eV_Å²": {"r²SCAN": 2100.0, "ZBL": 2000.0}}}}, {"energy_eV": 3000, "area_Å²": {"r²SCAN": 1.13, "LDA": 1.12, "PBE0": 1.13, "ωB97M-V": 1.13, "Hartree–Fock": 1.13, "ZBL": 1.09, "Kr–C": 1.02, "Molière": 1.21}, "formulas'_errors_in_%_of_r²SCAN's_area": {"ZBL": -3.0, "Kr–C": -9.8, "Molière": 7.0}, "nuclear_stopping": {"Sb on Sb": {"energy_in_the_laboratory_eV": 6000, "eV_Å²": {"r²SCAN": 3380.0, "ZBL": 3280.0}}}}]}, "electronic_states": {"about": "In r²SCAN. The screening is the energy as a share of the bare nuclei's repulsion. The spin is the excess of electrons with one spin over those with the other, or 2S. Where S² is well over S(S + 1), the determinant mixes several spin states, and its spin needn't be the true ground state's. Other methods' spins are given where their lowest configuration's differs. A dipole is positive if the second atom's end is. The next configuration's energy is over the lowest's, and is given only where one that was run lies within 1 eV. It has to differ in its numbers of σ, π, δ or φ electrons, or of doubly filled orbitals.", "values": [{"distance_Å": 0.35, "screening": 0.0889, "electrons": "38 σ, 40 π, 20 δ, 4 φ", "spin": 0, "S²": 0.0, "highest_filled_level_eV": -6.5, "starts_tried": 4}, {"distance_Å": 0.4, "screening": 0.071, "electrons": "38 σ, 40 π, 20 δ, 4 φ", "spin": 0, "S²": 0.0, "highest_filled_level_eV": -6.52, "starts_tried": 6}, {"distance_Å": 0.45, "screening": 0.0581, "electrons": "38 σ, 40 π, 20 δ, 4 φ", "spin": 0, "S²": 0.0, "highest_filled_level_eV": -5.83, "starts_tried": 8}, {"distance_Å": 0.5, "screening": 0.0479, "electrons": "38 σ, 40 π, 20 δ, 4 φ", "spin": 0, "S²": 0.0, "highest_filled_level_eV": -5.79, "starts_tried": 17}, {"distance_Å": 0.6, "screening": 0.0326, "electrons": "38 σ, 42 π, 20 δ, 2 φ", "spin": 4, "S²": 6.01, "highest_filled_level_eV": -4.75, "next_configuration_eV": 0.33, "starts_tried": 23}, {"distance_Å": 0.7, "screening": 0.0223, "electrons": "39 σ, 45 π, 18 δ", "spin": 4, "S²": 6.01, "highest_filled_level_eV": -3.42, "next_configuration_eV": 0.58, "starts_tried": 26}, {"distance_Å": 0.8, "screening": 0.016, "electrons": "40 σ, 46 π, 16 δ", "spin": 2, "S²": 2.08, "highest_filled_level_eV": -3.13, "next_configuration_eV": 0.26, "starts_tried": 26}, {"distance_Å": 0.9, "screening": 0.0115, "electrons": "42 σ, 44 π, 16 δ", "spin": 0, "S²": 0.0, "highest_filled_level_eV": -2.57, "next_configuration_eV": 0.53, "starts_tried": 16}, {"distance_Å": 1.0, "screening": 0.00808, "electrons": "42 σ, 44 π, 16 δ", "spin": 0, "S²": 0.0, "highest_filled_level_eV": -2.82, "starts_tried": 14}, {"distance_Å": 1.1, "screening": 0.00568, "electrons": "42 σ, 44 π, 16 δ", "spin": 0, "S²": 0.0, "highest_filled_level_eV": -3.28, "starts_tried": 8}, {"distance_Å": 1.2, "screening": 0.00401, "electrons": "42 σ, 44 π, 16 δ", "spin": 0, "S²": 0.0, "highest_filled_level_eV": -3.73, "starts_tried": 12}, {"distance_Å": 1.3, "screening": 0.00285, "electrons": "42 σ, 44 π, 16 δ", "spin": 0, "S²": 0.0, "highest_filled_level_eV": -4.1, "starts_tried": 10}, {"distance_Å": 1.4, "screening": 0.00203, "electrons": "42 σ, 44 π, 16 δ", "spin": 0, "S²": 0.0, "highest_filled_level_eV": -4.43, "starts_tried": 10}, {"distance_Å": 1.5, "screening": 0.00143, "electrons": "42 σ, 44 π, 16 δ", "spin": 0, "S²": 0.0, "highest_filled_level_eV": -4.73, "starts_tried": 10}, {"distance_Å": 1.6, "screening": 0.00099, "electrons": "42 σ, 44 π, 16 δ", "spin": 0, "S²": 0.0, "highest_filled_level_eV": -5.02, "starts_tried": 10}, {"distance_Å": 1.8, "screening": 0.000404, "electrons": "42 σ, 44 π, 16 δ", "spin": 0, "S²": 0.0, "highest_filled_level_eV": -5.54, "starts_tried": 10}, {"distance_Å": 2.0, "screening": 7.26e-05, "electrons": "42 σ, 44 π, 16 δ", "spin": 0, "S²": 0.0, "highest_filled_level_eV": -5.95, "starts_tried": 10}, {"distance_Å": 2.2, "screening": -9.99e-05, "electrons": "42 σ, 44 π, 16 δ", "spin": 0, "S²": 0.0, "highest_filled_level_eV": -6.22, "starts_tried": 16}, {"distance_Å": 2.4, "screening": -0.000172, "electrons": "42 σ, 44 π, 16 δ", "spin": 0, "S²": 0.0, "highest_filled_level_eV": -6.18, "starts_tried": 16}]}, "convergence_with_the_basis": [{"distance_Å": 0.5, "r²SCAN_eV": {"double_zeta": 3633.8, "triple_zeta": 3588.1, "quadruple_zeta": 3559.7}, "triple_over_quadruple_in_%": 0.8}, {"distance_Å": 1.0, "r²SCAN_eV": {"double_zeta": 307.4, "triple_zeta": 302.7, "quadruple_zeta": 301.8}, "triple_over_quadruple_in_%": 0.3}, {"distance_Å": 1.5, "r²SCAN_eV": {"double_zeta": 36.14, "triple_zeta": 35.77, "quadruple_zeta": 35.55}, "triple_over_quadruple_in_%": 0.6}, {"distance_Å": 2.0, "r²SCAN_eV": {"double_zeta": 1.444, "triple_zeta": 1.36, "quadruple_zeta": 1.318}, "triple_over_quadruple_in_%": 3.2}], "against_VASP": {"about": "How close VASP's PAW files can come. These are other runs than those above: r²SCAN without spin and with Fermi smearing of 0.3 eV, for the pair and its atoms, so that both codes treat spin and occupations alike. The values are free energies. VASP had its PBE-made files, a cubic box of 11 Å and the stated cutoff. Its error is against PySCF with all electrons, and includes those of its frozen cores, its overlapping spheres, its cutoff and its box, and that of PySCF's basis. The box's reached 3.5% in tests with Cs, at 3 eV. VASP's error is given as a percentage only where the all-electron repulsion is over 3 eV. A null is a run that didn't converge or finish, as VASP's may not where its spheres overlap far.", "values": [{"distance_Å": 1.1, "all_electrons_eV": 191.7, "VASP_eV": {"Sb at 400 eV": 98.19, "Sb_sv_GW at 900 eV": 182.9}, "error_in_%": {"Sb at 400 eV": -48.8, "Sb_sv_GW at 900 eV": -4.6}}, {"distance_Å": 1.2, "all_electrons_eV": 123.5, "VASP_eV": {"Sb at 400 eV": 76.66, "Sb_sv_GW at 900 eV": 122.1}, "error_in_%": {"Sb at 400 eV": -37.9, "Sb_sv_GW at 900 eV": -1.2}}, {"distance_Å": 1.3, "all_electrons_eV": 80.53, "VASP_eV": {"Sb at 400 eV": 58.44, "Sb_sv_GW at 900 eV": 81.73}, "error_in_%": {"Sb at 400 eV": -27.4, "Sb_sv_GW at 900 eV": 1.5}}, {"distance_Å": 1.4, "all_electrons_eV": 52.73, "VASP_eV": {"Sb at 400 eV": 42.9, "Sb_sv_GW at 900 eV": 53.79}, "error_in_%": {"Sb at 400 eV": -18.7, "Sb_sv_GW at 900 eV": 2.0}}, {"distance_Å": 1.5, "all_electrons_eV": 34.26, "VASP_eV": {"Sb at 400 eV": 29.91, "Sb_sv_GW at 900 eV": 34.61}, "error_in_%": {"Sb at 400 eV": -12.7, "Sb_sv_GW at 900 eV": 1.0}}, {"distance_Å": 1.6, "all_electrons_eV": 21.67, "VASP_eV": {"Sb at 400 eV": 19.65, "Sb_sv_GW at 900 eV": 21.66}, "error_in_%": {"Sb at 400 eV": -9.3, "Sb_sv_GW at 900 eV": -0.1}}, {"distance_Å": 1.8, "all_electrons_eV": 6.9, "VASP_eV": {"Sb at 400 eV": 6.414, "Sb_sv_GW at 900 eV": 6.801}, "error_in_%": {"Sb at 400 eV": -7.1, "Sb_sv_GW at 900 eV": -1.4}}, {"distance_Å": 2.0, "all_electrons_eV": -0.142, "VASP_eV": {"Sb at 400 eV": -0.234, "Sb_sv_GW at 900 eV": -0.198}}, {"distance_Å": 2.2, "all_electrons_eV": -3.206, "VASP_eV": {"Sb at 400 eV": -3.216, "Sb_sv_GW at 900 eV": -3.233}}, {"distance_Å": 2.4, "all_electrons_eV": -4.211, "VASP_eV": {"Sb at 400 eV": -4.212, "Sb_sv_GW at 900 eV": -4.224}}]}, "run_times": ["a free atom's levels in PySCF, in r²SCAN and then Hartree–Fock, to choose its frozen core (1 atoms): 17 s on 16 vCPUs (AMD EPYC).", "all-electron runs of a free atom in PySCF: a search of its configurations in r²SCAN, and then LDA, PBE0, ωB97M-V, Hartree–Fock, MP2 and CCSD(T) (1 atoms): 137 s on 16 vCPUs (AMD EPYC).", "all-electron runs of the pair at each distance in PySCF: a search of its configurations in r²SCAN, and then LDA, PBE0, ωB97M-V, Hartree–Fock, MP2 and CCSD(T) (2 atoms): 5,758 s on 32 vCPUs (Intel Xeon).", "a search of the pair's configurations, in all-electron Hartree–Fock in PySCF (2 atoms): 489 s on 32 vCPUs (Intel Xeon).", "all-electron r²SCAN single points without spin in PySCF, of the pair and its atoms (2 atoms): 203 s on 16 vCPUs (Intel Xeon)."]}